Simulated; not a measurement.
{"formula": "InNbF6", "space_group": "Fm-3m", "property": "Bader charges", "method": {"name": "r²SCAN, with Bader's analysis of the density", "program": "our DFT code", "known_error": "In our tests on over 100 crystals, our DFT code's and VASP's mean charges of an element differed by 0.01 e in the median, and by about 0.3 e at most, in perchlorates, where our DFT code's match a calculation with all the electrons."}, "notes": ["A Bader charge is not an oxidation state: in a salt it's usually smaller, and in an alloy it also counts how the atoms share the space.", "Our own script averages the atoms' charges, and gives any maximum of the density on a bond between two like atoms of a non-metal or metalloid to those atoms.", "The remaining notes are on the crystal's structure and ground state.", "The gap of a halide in r²SCAN is typically 25 to 35% too narrow, by our tests."], "values": {"mean_charges_e": {"In": 1.01, "Nb": 3.17, "F": -0.7}, "mean_basin_volumes_Å3": {"In": 31.5, "Nb": 8.5, "F": 17.3}}, "structure": {"cell": {"a": 9.357}, "sites": [["In", "4a", 0, 0, 0], ["Nb", "4b", 0.5, 0.5, 0.5], ["F", "24e", 0.2963, 0, 0]], "relaxed_in": "r²SCAN", "starting_structure": "a calculated one from the Alexandria database"}, "ground_state": {"method": "r²SCAN", "program": "our DFT code", "energy_above_hull_meV_per_atom": 32, "magnetic_order": "none"}, "notes_on_the_results": {"notes": ["The basins leave out 30% of the cell, where the density is under 0.001 electrons per bohr³.", "The remaining notes are on the crystal's structure and ground state.", "The crystal lies 32 meV per atom above another structure of this formula, one from our own calculations in space group P2/c."]}, "run_times": {"this_property": ["Our DFT code, r²SCAN single point with Bader charges (8 atoms, 6×6×6 k-mesh): 6 s on 4 vCPUs (AMD EPYC)."]}}